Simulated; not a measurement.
{"material": "amorphous SiO₂/largely crystalline HfO₂ with an oxide layer of Ba, at 10.9×10¹⁴ cations/cm²", "family": "thinner and thicker dipole layers between amorphous silica and largely crystalline hafnia", "design": {"dopant": "Ba", "codopant": null, "share": 50, "cations": 12}, "added_cations_1e14_per_cm2": {"Ba": 10.88}, "method": "Learned potentials made this structure. NEP89 quenched the two films, and PET-MAD relaxed them, and then, with every mass set to 25 u, melted the middle of the stack at 5000 K, held it at 3200 K for 4.5 ps, cooled it to 1400 K in 9 ps and then to 100 K, and relaxed it. r²SCAN at 500 eV (PAW, Γ point, dipole correction) then relaxed it for up to 12 steps, towards 0.12 eV/Å. Atoms tagged 0 stayed where the potentials put them, and those tagged 2 moved as one body. The undoped stacks' and crystalline oxides' values were calculated beforehand in the DFT code, with the same PAW files. A threshold shift is the vacuum step of a blank, which is the same stack with a layer of HfO₂, less this stack's. The blank's layer has as many cations as this one. What HSE06 adds to the blank is taken from a blank with eight. No cell was tested for whether bonds still join the silica to the hafnia.", "check_against_measurements": "At this dose the method failed its check. With La, Al and Y, mean shifts from the blank were 0.37 V off, where predicting no shift gives 0.29, though the three came out in the measured order. From the stack with no layer, which wasn't the check's zero, they were 0.20 V off. The measured values were interpolated or scaled from other doses, and the other elements and quantities are unchecked at this one. No measured shift was compared for Ba.", "limits": "There is no silicon channel, gate metal or fixed charge, and the layer was put at the interface by hand. The potentials have no explicit long-range electrostatics. PET-MAD's energies favour large dipoles more than r²SCAN's do, so it probably exaggerates differences between layers. The slab's free faces can set its gap. The melt's height is fixed by an assumed volume for each oxide, which the added thickness mostly repeats.", "note": "This is one small glass. Its step scatters from glass to glass by 0.6 to 1.2 V, depending on the layer, so only the mean of many is a prediction. A state's shares are as the DFT code divides it among the atoms, and another division would give other shares.", "zero_of_the_shifts": "The blank only adds HfO₂ to HfO₂, which should shift nothing, yet its vacuum step lies 0.41 ± 0.05 V from that of the stack with no layer, for an unknown cause. So the zero of these shifts is unsure by about that much, and those from the blank were mostly more negative than the measured ones.", "threshold_shift_of_all_cells_V": {"mean": -1.905, "standard_error": 0.092, "cells": 128, "mean_from_the_stack_with_no_layer": -1.495}, "r2SCAN": {"vacuum_step_hafnia_less_silica_eV": 0.001, "slab_gap_eV": 3.513, "highest_filled_state_shares": {"O": 0.92, "Si": 0.0, "Hf": 0.01, "Ba": 0.06}, "lowest_empty_state_shares": {"O": 0.66, "Si": 0.14, "Hf": 0.02, "Ba": 0.18}, "threshold_shift_V": -2.072, "largest_force_left_eV_per_angstrom": 0.103, "dopants": {"Ba": {"effective_coordination_number": 5.64, "oxygen_bond_angstrom": 2.73, "share_of_its_oxygens_on_Si": 0.39, "share_of_its_oxygens_on_Hf": 0.59}}, "Si_O_Si_bridges": 44, "oxygens_on_one_Si": 8, "O_O_bonds": 0}, "structure_from_the_learned_potentials": {"cell_angstrom": [10.5, 10.5, 32.0], "elements": "O O O Si O O Si Si O O O O O O Si O O Si Si O O O Si O O Si Si Si Si O O O Si Si O O O O O O O O O Si O Si O O O O O O Si Si Si O Si O Si O Si O O Si O Si Si O O O O O O O Hf Hf O O O Hf O O O Hf O Hf Hf O O O O Hf O Hf O O Hf O Hf O Hf O O Hf O Hf O O O O O O Hf O O O O Hf Hf Hf O O O O O Hf O Hf O O O Hf Hf Hf O O Hf O Hf O O O O O Ba Ba Ba O O O Ba Ba O Ba O Ba Ba O O O Ba Ba O O O Ba Ba O", "tags": "010101000100110001111001111100000010100001110011001100111000000011110011212111122111122221111111211112222122122221112211222111121211211221221121111111111111111111111111", "positions_angstrom": [[1.491, 1.993, 9.079], [2.21, 4.088, 10.627], [9.067, 2.102, 5.573], [4.771, 9.991, 13.287], [9.126, 8.83, 7.731], [0.757, 8.519, 12.284], [10.117, 4.784, 8.455], [3.852, 3.66, 6.742], [1.049, 8.034, 7.798], [5.141, 8.018, 10.629], [8.272, 7.332, 5.73], [5.706, 0.946, 8.3], [7.645, 2.361, 9.805], [0.192, 10.195, 9.146], [5.2, 6.271, 7.357], [8.322, 10.027, 5.536], [3.523, 3.583, 8.302], [0.752, 0.9, 10.008], [2.076, 4.194, 12.321], [0.628, 3.929, 12.943], [8.585, 8.681, 11.896], [2.605, 4.09, 5.83], [10.39, 8.672, 8.733], [5.318, 3.483, 12.039], [9.762, 6.325, 12.332], [8.981, 2.988, 10.563], [7.533, 9.939, 11.829], [8.615, 5.192, 12.824], [1.323, 4.971, 6.204], [8.034, 4.657, 5.927], [4.728, 7.453, 6.351], [4.507, 6.543, 8.804], [7.152, 0.854, 9.051], [3.943, 8.838, 6.647], [2.556, 8.203, 10.383], [4.949, 4.838, 6.652], [9.704, 4.375, 9.957], [9.481, 3.463, 7.751], [6.614, 1.457, 5.854], [8.233, 0.871, 7.832], [0.058, 4.29, 5.465], [7.24, 10.252, 10.201], [2.773, 5.495, 12.908], [4.002, 7.99, 9.564], [1.112, 4.947, 7.832], [1.286, 8.006, 6.185], [10.074, 1.785, 10.725], [3.809, 2.03, 10.436], [4.82, 10.1, 6.22], [6.773, 6.34, 7.618], [8.538, 3.668, 11.967], [10.132, 7.73, 10.024], [9.26, 3.594, 6.134], [5.319, 1.043, 6.71], [2.747, 2.953, 9.595], [3.356, 9.334, 12.66], [4.207, 2.35, 12.011], [9.29, 6.03, 7.815], [9.034, 8.709, 6.106], [0.013, 8.662, 5.457], [8.076, 6.075, 6.734], [2.578, 8.879, 5.796], [1.52, 6.485, 5.707], [8.101, 0.973, 6.209], [6.145, 9.453, 12.571], [2.123, 9.151, 11.614], [9.901, 7.791, 11.648], [8.788, 4.74, 14.346], [3.565, 8.89, 8.226], [4.25, 2.17, 6.314], [1.641, 0.198, 11.196], [8.165, 0.696, 12.553], [6.892, 5.43, 25.837], [7.581, 4.043, 22.812], [4.18, 5.668, 25.937], [4.744, 8.863, 22.356], [1.03, 10.367, 22.524], [2.558, 6.674, 22.919], [5.429, 6.959, 22.077], [4.296, 1.765, 25.976], [8.204, 0.316, 25.979], [4.436, 8.684, 20.39], [5.392, 6.771, 15.64], [8.768, 2.479, 21.838], [7.222, 9.685, 16.501], [6.961, 7.358, 25.15], [1.398, 3.624, 24.368], [5.258, 7.38, 26.37], [10.478, 3.548, 25.956], [4.13, 5.291, 20.282], [1.763, 1.033, 19.068], [0.846, 5.83, 21.781], [1.272, 6.405, 20.01], [10.44, 0.738, 19.78], [8.217, 1.469, 23.63], [9.561, 5.054, 21.26], [9.554, 9.138, 25.772], [0.066, 9.254, 20.186], [5.382, 6.925, 19.649], [4.407, 9.822, 17.61], [8.04, 6.071, 21.956], [8.02, 8.116, 26.543], [8.307, 6.241, 24.006], [9.17, 5.167, 25.53], [5.687, 2.014, 24.543], [5.773, 3.756, 20.164], [2.71, 2.174, 24.894], [4.89, 5.455, 24.122], [2.14, 4.158, 22.414], [2.326, 5.08, 25.374], [2.975, 0.057, 26.136], [8.479, 9.071, 24.061], [6.382, 3.936, 24.388], [10.13, 5.096, 17.386], [4.262, 6.978, 17.977], [3.402, 9.606, 23.749], [10.253, 6.827, 26.016], [4.169, 8.994, 25.606], [4.778, 5.174, 16.726], [5.57, 8.535, 16.75], [4.627, 3.715, 26.451], [5.488, 0.075, 26.096], [8.015, 3.355, 25.435], [5.891, 4.719, 18.336], [0.117, 7.411, 22.722], [9.824, 9.19, 22.093], [4.99, 3.609, 22.135], [9.381, 1.86, 25.313], [8.351, 7.932, 21.319], [0.202, 0.41, 25.924], [8.91, 0.465, 21.316], [9.021, 10.404, 16.674], [6.824, 0.175, 24.47], [3.983, 5.364, 22.257], [6.888, 5.621, 20.408], [2.873, 7.408, 25.832], [1.683, 0.278, 24.403], [4.814, 9.595, 14.821], [1.29, 6.885, 24.625], [5.794, 8.829, 24.203], [0.304, 2.005, 23.815], [0.108, 5.161, 23.956], [0.832, 8.854, 24.739], [5.887, 10.438, 22.306], [3.94, 1.686, 17.054], [2.286, 8.683, 18.657], [6.945, 2.547, 13.94], [6.66, 7.969, 18.499], [7.46, 2.66, 20.371], [4.746, 1.074, 12.887], [6.618, 0.057, 19.749], [3.057, 1.706, 21.359], [7.204, 5.815, 12.396], [0.755, 5.576, 15.059], [10.346, 9.012, 16.931], [0.091, 1.508, 13.424], [8.229, 3.595, 17.139], [9.192, 1.449, 15.48], [2.934, 4.487, 16.682], [9.035, 0.936, 18.374], [9.295, 7.233, 18.725], [4.954, 6.794, 13.123], [10.48, 2.499, 20.766], [2.837, 2.761, 12.775], [4.752, 2.195, 19.482], [6.237, 5.001, 10.28], [1.493, 4.196, 18.753], [5.648, 3.554, 15.905]]}, "structure_after_r2SCAN": {"cell_angstrom": [10.5, 10.5, 32.0], "elements": "O O O Si O O Si Si O O O O O O Si O O Si Si O O O Si O O Si Si Si Si O O O Si Si O O O O O O O O O Si O Si O O O O O O Si Si Si O Si O Si O Si O O Si O Si Si O O O O O O O Hf Hf O O O Hf O O O Hf O Hf Hf O O O O Hf O Hf O O Hf O Hf O Hf O O Hf O Hf O O O O O O Hf O O O O Hf Hf Hf O O O O O Hf O Hf O O O Hf Hf Hf O O Hf O Hf O O O O O Ba Ba Ba O O O Ba Ba O Ba O Ba Ba O O O Ba Ba O O O Ba Ba O", "tags": "010101000100110001111001111100000010100001110011001100111000000011110011212111122111122221111111211112222122122221112211222111121211211221221121111111111111111111111111", "positions_angstrom": [[1.491, 1.993, 9.079], [2.115, 4.138, 10.586], [9.067, 2.102, 5.573], [4.735, 10.116, 13.191], [9.126, 8.83, 7.731], [0.758, 8.54, 12.271], [10.117, 4.784, 8.455], [3.852, 3.66, 6.742], [1.049, 8.034, 7.798], [5.112, 8.094, 10.623], [8.272, 7.332, 5.73], [5.706, 0.946, 8.3], [7.632, 2.365, 9.789], [0.187, 10.206, 9.123], [5.2, 6.271, 7.357], [8.322, 10.027, 5.536], [3.523, 3.583, 8.302], [0.733, 0.91, 10.0], [1.98, 4.279, 12.289], [0.537, 3.981, 12.903], [8.611, 8.798, 11.928], [2.605, 4.09, 5.83], [10.39, 8.672, 8.733], [5.246, 3.65, 12.098], [9.733, 6.388, 12.311], [8.958, 2.999, 10.581], [7.515, 10.022, 11.859], [8.526, 5.28, 12.718], [1.323, 4.971, 6.204], [8.034, 4.657, 5.927], [4.728, 7.453, 6.351], [4.507, 6.543, 8.804], [7.152, 0.854, 9.051], [3.943, 8.838, 6.647], [2.516, 8.198, 10.352], [4.949, 4.838, 6.652], [9.694, 4.372, 9.951], [9.481, 3.463, 7.751], [6.614, 1.457, 5.854], [8.233, 0.871, 7.832], [0.058, 4.29, 5.465], [7.236, 10.271, 10.214], [2.652, 5.613, 12.822], [3.98, 7.993, 9.565], [1.112, 4.947, 7.832], [1.286, 8.006, 6.185], [10.056, 1.794, 10.718], [3.82, 2.165, 10.417], [4.82, 10.1, 6.22], [6.773, 6.34, 7.618], [8.463, 3.709, 11.948], [10.093, 7.758, 10.023], [9.26, 3.594, 6.134], [5.319, 1.043, 6.71], [2.702, 3.004, 9.588], [3.36, 9.364, 12.602], [4.169, 2.491, 11.992], [9.29, 6.03, 7.815], [9.034, 8.709, 6.106], [0.013, 8.662, 5.457], [8.076, 6.075, 6.734], [2.578, 8.879, 5.796], [1.52, 6.485, 5.707], [8.101, 0.973, 6.209], [6.138, 9.5, 12.602], [2.118, 9.164, 11.585], [9.879, 7.854, 11.646], [8.569, 4.957, 14.27], [3.565, 8.89, 8.226], [4.25, 2.17, 6.314], [1.639, 0.21, 11.165], [8.106, 0.817, 12.547], [6.504, 6.406, 25.651], [7.294, 4.993, 22.634], [3.792, 6.643, 25.751], [4.336, 9.814, 22.192], [0.656, 11.36, 22.324], [2.222, 7.649, 22.742], [5.042, 7.917, 21.888], [3.909, 2.741, 25.79], [7.816, 1.292, 25.793], [4.099, 9.645, 20.218], [5.34, 7.392, 15.543], [8.482, 3.388, 21.7], [7.004, 10.475, 16.377], [6.574, 8.334, 24.965], [1.01, 4.599, 24.182], [4.871, 8.356, 26.184], [10.09, 4.524, 25.77], [3.88, 6.176, 20.09], [1.527, 1.884, 18.971], [0.549, 6.802, 21.598], [1.042, 7.332, 19.83], [10.213, 1.62, 19.714], [7.825, 2.422, 23.459], [9.271, 6.096, 20.972], [9.167, 10.114, 25.586], [-0.288, 10.119, 20.046], [5.087, 7.895, 19.572], [4.179, 10.618, 17.408], [7.745, 6.996, 21.785], [7.633, 9.092, 26.358], [7.92, 7.216, 23.82], [8.783, 6.143, 25.345], [5.3, 2.99, 24.358], [5.528, 4.648, 20.056], [2.323, 3.15, 24.709], [4.503, 6.43, 23.936], [1.805, 5.125, 22.221], [1.938, 6.056, 25.188], [2.587, 1.032, 25.95], [8.092, 10.047, 23.876], [5.994, 4.912, 24.203], [9.95, 5.797, 17.25], [4.092, 7.794, 17.814], [3.006, 10.598, 23.562], [9.866, 7.803, 25.831], [3.782, 9.97, 25.42], [4.623, 5.853, 16.617], [5.334, 9.253, 16.635], [4.24, 4.691, 26.265], [5.1, 1.051, 25.911], [7.628, 4.33, 25.249], [5.759, 5.34, 18.155], [-0.233, 8.355, 22.543], [9.442, 10.11, 21.94], [4.713, 4.587, 22.061], [8.994, 2.835, 25.127], [7.944, 8.894, 21.183], [-0.185, 1.386, 25.738], [8.588, 1.392, 21.181], [8.825, 11.104, 16.64], [6.436, 1.15, 24.285], [3.641, 6.304, 22.068], [6.557, 6.553, 20.26], [2.486, 8.384, 25.646], [1.296, 1.254, 24.217], [4.66, 9.998, 14.754], [0.902, 7.861, 24.439], [5.407, 9.805, 24.017], [-0.118, 3.01, 23.603], [-0.275, 6.127, 23.749], [0.444, 9.83, 24.554], [5.431, 11.427, 22.12], [3.62, 2.502, 17.081], [1.986, 9.539, 18.478], [6.825, 2.651, 14.059], [6.427, 8.844, 18.44], [7.199, 3.557, 20.21], [4.756, 1.161, 12.691], [6.373, 0.928, 19.64], [2.871, 2.592, 21.331], [7.204, 5.93, 12.098], [0.637, 5.864, 14.92], [10.175, 9.744, 16.836], [0.075, 1.542, 13.428], [8.023, 4.312, 17.037], [9.104, 2.006, 15.333], [2.743, 5.186, 16.6], [8.836, 1.764, 18.259], [9.024, 7.95, 18.599], [4.99, 6.76, 13.086], [10.178, 3.433, 20.616], [2.784, 2.861, 12.749], [4.453, 3.078, 19.454], [6.203, 4.855, 10.184], [1.304, 5.026, 18.729], [5.413, 4.275, 15.674]]}, "run_times": ["melt and quench of 2 cells with the learned potential PET-MAD, 64 runs (168 atoms): 2,013 to 5,289 s each on 4 vCPUs (AMD EPYC, Intel Xeon).", "r²SCAN relaxation, 127 runs (168 atoms): 137 to 1,746 s each on 16 vCPUs (AMD EPYC, Intel Xeon).", "HSE06 single point, 4 runs (168 atoms): 495 to 1,125 s each on 16 vCPUs (AMD EPYC, Intel Xeon).", "r²SCAN relaxation (168 atoms): 643 s on 16 vCPUs (AMD EPYC)."]}